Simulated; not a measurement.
{"formula": "Ca2CoF6", "space_group": "P2_1/c", "property": "magnetic ordering temperature, exchange couplings and magnons", "method": {"name": "r²SCAN+U (U = 2.3 eV on Co) fit to collinear orders' energies, with a classical Monte Carlo", "program": "The DFT code and UppASD 6.0.2", "known_error": "On oxides and fluorides with a U it was mostly too low, and came within a quarter of the measured ordering temperature for 7 of 9 in our first test but only 1 of 11 in a second, where it gave 0.1 to 2 times the measured one, and it was far too high for a ferromagnetic iodide."}, "notes": ["These values belong to the calculated collinear order, which may well not be the real one, and another order would have others.", "The couplings are from the energies of collinear orders, with the relaxed crystal held. 18 runs were made, in cells of up to 36 atoms. The k-meshes have 18 to 36 points.", "The model leaves out anisotropy, which can hold a collinear order against a small gain.", "The Curie–Weiss temperature is much rougher than an ordering temperature, and can have the wrong sign where couplings compete.", "A coupling's neighbours are the number of such pairs that an atom of its first site has, on average.", "With the same couplings, quantum spins S would have mean-field and Curie–Weiss temperatures (S + 1)/S times as large as these classical ones.", "With a U the couplings and magnons may still be too strong. Classical spins order too low, which can hide that in the temperature.", "The remaining notes are on the crystal's structure and ground state.", "In our tests on five chlorides and bromides, the gap in r²SCAN with a U was up to 1.5 eV too narrow. We have tested no fluoride, whose gap may be several eV too narrow.", "r²SCAN+U can choose the wrong magnetic order, or give one to a crystal that really has none."], "caution": "The crystal's structure or ground state is in some doubt; see the notes after the results.", "structure": {"cell": {"a": 5.475, "b": 5.779, "c": 8.929, "beta": 118.87}, "sites": [["Ca", "4e", 0.3101, 0.0899, 0.7668], ["Co", "2a", 0, 0, 0], ["F", "4e", 0.0595, 0.085, 0.231], ["F", "4e", 0.2628, 0.7192, 0.0972], ["F", "4e", 0.3577, 0.1741, 0.056]], "relaxed_in": "r²SCAN+U (U = 2.3 eV on Co)", "starting_structure": "a calculated one from the Alexandria database"}, "values": {"curie_temperature_K": null, "mean_field_temperature_K": null, "curie_weiss_temperature_K": 0.22, "model_keeps_the_order": false, "magnon_bandwidth_meV": null, "mean_spins_with_what_they_induce_μB": {"Co": 3.0}, "chief_couplings": [{"pair": "Co–Co", "distance_Å": 5.32, "neighbours": 4, "J_meV": 0.01}, {"pair": "Co–Co", "distance_Å": 5.47, "neighbours": 2, "J_meV": -0.01}, {"pair": "Co–Co", "distance_Å": 5.78, "neighbours": 2, "J_meV": 0.0}, {"pair": "Co–Co", "distance_Å": 5.89, "neighbours": 4, "J_meV": 0.0}, {"pair": "Co–Co", "distance_Å": 7.91, "neighbours": 2, "J_meV": 0.0}, {"pair": "Co–Co", "distance_Å": 7.96, "neighbours": 2, "J_meV": 0.0}, {"pair": "Co–Co", "distance_Å": 8.93, "neighbours": 2, "J_meV": 0.0}]}, "ground_state": {"method": "r²SCAN+U", "program": "dft", "energy_above_hull_meV_per_atom": 81, "magnetic_order": "ferromagnetic", "kind_of_order_is_decided_in_this_method": false}, "notes_on_the_results": {"notes": ["They are fitted to E = −Σ J e·e over pairs of unit vectors, so a positive J favours parallel spins. There are 7 couplings, out to 8.9 Å, which take in those of longer bonds. The fit has no separate term for one bond within that reach, at 7.96 Å, so its coupling is either missing or taken in by others. The fit misses the energies by 0.00 meV per spin, where those energies span 0.06 meV per spin.", "All of one atom's couplings add up to: Co +0.06 meV.", "Cooled in UppASD, the model ends in a spiral with a period of about 15 Å, under 0.01 meV per spin below this order. That gain is 3.2% of the cooled state's energy. In that state the Co–Co pairs at 5.47 Å that are parallel in this order have a mean cosine of −0.50, and the Co–Co pairs at 5.89 Å that are parallel in this order have a mean cosine of −0.36.", "In a classical Monte Carlo (UppASD) the cooled state orders at 0.12 K, against 0.23 K in mean field. Since that state isn't the collinear order that was calculated, neither of its temperatures is given as a value.", "The remaining notes are on the crystal's structure and ground state.", "The magnetic order is undecided, since the lowest states are too close to rank with confidence."]}, "run_times": {"this_property": ["r²SCAN+U single point, 17 runs (spin-polarised): from 9 s (18 atoms, 36 k-points) to 24 s (36 atoms, 24 k-points) on 16 vCPUs (AMD EPYC), summing to 4.7 min.", "r²SCAN+U single point (18 atoms, 36 k-points, spin-polarised): 28 s on 4 vCPUs (AMD EPYC).", "UppASD, classical Heisenberg Monte Carlo temperature scan with the model's ground state (2 spins and 18 couplings per cell, supercells of some thousands of spins): 28 s on 16 vCPUs (Intel Xeon).", "Together these used 84 vCPU-minutes."]}}